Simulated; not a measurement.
{"formula": "BaCa4Zn", "space_group": "P4/mmm", "property": "plasma frequency and Fermi velocity", "method": {"name": "r²SCAN", "program": "The DFT code and BoltzTraP2 26.3.1", "known_error": "In our tests on 28 metals, its plasma frequencies missed the measured ones by 13% in the median and were mostly too high, most of all in the magnets Fe and FeSn, at 1.7 and 2.6 times the measured."}, "notes": ["BoltzTraP2 interpolated the bands from 225 irreducible k-points. The sums over the Fermi surface are at 300 K, without spin–orbit coupling. The plasma frequency is Drude's, unscreened. All electrons are taken to have one mean free path λ, which isn't calculated. Correlations that make electrons heavier are left out.", "These are the figures of the magnetic order that is given, and can change much with that order.", "The remaining notes are on the crystal's structure and ground state.", "r²SCAN can give a metal moments that are too large, or that the real one lacks, and can choose the wrong order."], "caution": "The crystal's structure or ground state is in some doubt; see the notes after the results.", "structure": {"cell": {"a": 3.839, "c": 16.089}, "sites": [["Ba", "1a", 0, 0, 0], ["Ca", "2g", 0, 0, 0.3922], ["Ca", "2h", 0.5, 0.5, 0.2085], ["Zn", "1d", 0.5, 0.5, 0.5]], "relaxed_in": "r²SCAN", "starting_structure": "a calculated one from the Alexandria database"}, "values": {"plasma_frequency_eV": 2.94, "rms_fermi_velocity_1e5_m_per_s": 4.32, "resistivity_times_mean_free_path_1e-16_ohm_m2": 28.4, "lowest_plasma_frequency_eV": 1.79, "highest_plasma_frequency_eV": 3.37, "resistivity_times_mean_free_path_along_best_axis_1e-16_ohm_m2": 22.2, "resistivity_times_mean_free_path_along_worst_axis_1e-16_ohm_m2": 64.3, "spin_polarisation_of_current_percent": -4}, "ground_state": {"method": "r²SCAN", "program": "dft", "energy_above_hull_meV_per_atom": 34, "magnetic_order": "ferromagnetic", "kind_of_order_is_decided_in_this_method": false}, "notes_on_the_results": {"notes": ["The plasma frequency is 3.37 eV in the ab plane and 1.79 along c, with a root mean square of 2.94.", "The resistivity times λ is 22.2 × 10⁻¹⁶ Ω m² in the ab plane and 64.3 along c, with a harmonic mean of 28.4.", "The mean plasma frequency is 2.04 eV for the majority spin and 2.12 eV for the minority spin, which add in squares. In these sums the two spins have 0.33 and 0.37 states per eV and atom, with root-mean-square velocities of 4.36 and 4.28 × 10⁵ m/s. With one relaxation time, the current's spin polarisation is 4%, in favour of the minority spin.", "The remaining notes are on the crystal's structure and ground state.", "The magnetic order is undecided, since no order with opposed spins was tried."]}, "run_times": {"this_property": ["r²SCAN single point with band energies, 5 runs (6 atoms, 507 k-points, spin-polarised): from 23 s (bands at 44 k-points) to 30 s (bands at 320 k-points) on 16 vCPUs (AMD EPYC), summing to 2.2 min.", "BoltzTraP2, band interpolation and Boltzmann transport, 3 runs (6 atoms): from 4 s (12 bands, 44 irreducible k-points) to 6 s (13 bands, 225 irreducible k-points) on 4 vCPUs (Intel Xeon), summing to 14 s.", "Together these used 36 vCPU-minutes."]}}